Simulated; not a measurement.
{"formula": "MgPdPt2O6", "space_group": "Cmmm", "property": "lattice thermal conductivity", "of": {"temperature_K": 300}, "method": {"name": "the phonons' Boltzmann equation with three-phonon, four-phonon and isotope scattering, and wave-like tunnelling between branches, on forces from r²SCAN", "program": "The DFT code, phono3py 4.13 and FourPhonon 1.3, with our own scripts for the force constants", "known_error": "In our test of r²SCAN near 300 K on 44 crystals that are bonded in three dimensions, it lay typically 13% above single crystals' measured values and 50% above polycrystals', and one in ten was off by a factor of 2."}, "notes": ["The conductivity is a mean over directions, for the perfect lattice as it is at 0 K, whether or not that survives to this temperature.", "The force constants were fitted to the forces in 128 randomly displaced supercells, with Born charges found by perturbation theory with r²SCAN.", "The strongest bonds set the cubic forces' share, which says little of a loosely held atom.", "The carriers' medians are weighted by the heat that each mode carries, and that of the free path needn't be the product of the other two. These medians follow whichever modes still carry the heat, so more scattering can raise them.", "Branches are counted from the lowest at each wavevector.", "The phonons' mesh has 910 wavevectors, and a listed mode's share of the heat is that of all its equivalent wavevectors together. The modes nearest Γ also stand for the longer waves that the mesh misses, so their shares, and those of the lowest frequencies, depend on the mesh.", "Tunnelling between branches is in the conductivity, and is left out of the shares of the heat and of the medians.", "The grains' walls are taken to scatter every phonon. The values by axis within one grain include tunnelling.", "The crystal is taken as perfectly ordered, and any mixing of its elements on one kind of site, as in a solid solution, would usually lower the conductivity, and greatly if their masses differ widely.", "An element's sites are numbered in the order in which the structure lists them.", "Wavevectors q are in the reciprocal axes of the conventional cell. After ≡ comes the shortest equivalent one.", "The values leave out spin–orbit coupling."], "caution": "The crystal's structure or ground state is in some doubt; see the notes after the results.", "structure": {"cell": {"a": 7.079, "b": 9.92, "c": 3.17}, "sites": [["Mg", "2a", 0, 0, 0], ["Pd", "2b", 0.5, 0, 0], ["Pt", "4f", 0.25, 0.25, 0.5], ["O", "4j", 0, 0.1482, 0.5], ["O", "8p", 0.2125, 0.3723, 0]], "relaxed_in": "r²SCAN", "starting_structure": "a calculated one from the Open Quantum Materials Database"}, "values": {"conductivity_W_per_m_K": 30, "conductivity_by_axis_W_per_m_K": {"a": 29, "b": 20, "c": 40}, "isotopically_pure_conductivity_W_per_m_K": 30, "conductivity_in_100_nm_grains_W_per_m_K": 14, "conductivity_by_axis_within_one_100_nm_grain_W_per_m_K": {"a": 12, "b": 9.5, "c": 20}, "frequency_below_which_heat_is_carried_in_100_nm_grains_cm-1": {"50%": 114, "90%": 267}, "percent_of_heat_by_the_lowest_three_branches_in_100_nm_grains": 62, "lattice_thermal_diffusivity_mm2_per_s": 11, "isochoric_heat_capacity_MJ_per_m3_K": 2.69, "heat_carriers": {"median_free_path_nm": 120, "median_speed_km_per_s": 3.2, "median_lifetime_ps": 31, "percent_of_heat_capacity_that_carries_half_the_heat": 1.2}, "frequency_below_which_heat_is_carried_cm-1": {"50%": 76, "90%": 184}, "percent_of_heat_by_frequency_cm-1": {"0 to 50": 30, "50 to 100": 34, "100 to 150": 21, "150 to 200": 6, "200 to 250": 3, "250 to 300": 1, "over 300": 4}, "percent_of_heat_by_branch": {"1": 21, "2": 32, "3": 26, "4": 5, "5": 3, "6": 2, "7 to 30": 11}, "modes_that_carry_the_most_heat": [{"branch": 1, "at": "q = (1/7, 0, 0)", "equivalent_wavevectors": 2, "frequency_cm-1": 19, "speed_km_per_s": 2.8, "lifetime_ps": 1100, "percent_of_heat": 4.0}, {"branch": 3, "at": "q = (0, 0, 1/13)", "equivalent_wavevectors": 2, "frequency_cm-1": 50, "speed_km_per_s": 6.0, "lifetime_ps": 150, "percent_of_heat": 3.2}, {"branch": 3, "at": "q = (1/7, 0, 1/13)", "equivalent_wavevectors": 4, "frequency_cm-1": 60, "speed_km_per_s": 5.6, "lifetime_ps": 110, "percent_of_heat": 3.1}, {"branch": 2, "at": "q = (0, 0, 1/13)", "equivalent_wavevectors": 2, "frequency_cm-1": 22, "speed_km_per_s": 2.8, "lifetime_ps": 670, "percent_of_heat": 3.1}, {"branch": 3, "at": "q = (0, 1/5, 0)", "equivalent_wavevectors": 2, "frequency_cm-1": 42, "speed_km_per_s": 6.1, "lifetime_ps": 120, "percent_of_heat": 2.1}, {"branch": 2, "at": "q = (1/7, 1/5, 0)", "equivalent_wavevectors": 4, "frequency_cm-1": 32, "speed_km_per_s": 3.4, "lifetime_ps": 210, "percent_of_heat": 2.0}, {"branch": 2, "at": "q = (0, 1/5, 1/13)", "equivalent_wavevectors": 4, "frequency_cm-1": 35, "speed_km_per_s": 3.7, "lifetime_ps": 160, "percent_of_heat": 2.0}, {"branch": 2, "at": "q = (1/7, 1/5, 1/13)", "equivalent_wavevectors": 8, "frequency_cm-1": 43, "speed_km_per_s": 3.5, "lifetime_ps": 77, "percent_of_heat": 1.5}], "heat_capacity_weighted_anharmonic_linewidth_percent_of_frequency": 1.0, "cubic_forces_at_classical_thermal_displacements_percent_of_harmonic": 12, "four_phonon_percent_of_heat_carrying_phonons_scattering": 8, "tunnelling_percent_of_conductivity": 1}, "ground_state": {"method": "r²SCAN", "program": "dft", "energy_above_hull_meV_per_atom": 0, "magnetic_order": "none"}, "notes_on_the_results": {"notes": ["The conductivity would be 13% higher without four-phonon scattering, and unchanged in the relaxation-time approximation.", "Our own correction for the longest sound waves, which phono3py's mesh samples poorly, gives 12% of the conductivity.", "By the fitted force constants, the lowest optical mode at Γ is 126 cm⁻¹, moving the atoms mostly along c, with 90% of its kinetic energy on Pt; and the lowest mode of the waves that double the cell, at the zone-boundary point q = (1, 0, 0) ≡ (0, 1, 0), is 46 cm⁻¹, moving the atoms mostly along c, with 83% of its kinetic energy on Pt and 17% on O (13% on O2). A mode can be low because its atoms are heavy, so these shares needn't show which atom is held most loosely.", "A separate calculation of its harmonic spectrum, by frozen waves, found no imaginary mode at its own wavevectors.", "The remaining notes are on the crystal's structure and ground state.", "In our tests on compounds of Rh, Ir, Pd, Pt or Au with oxygen or a halogen, so narrow a gap in r²SCAN was typically 45 to 65% narrower than HSE06's, which may itself be too wide."]}, "run_times": {"this_property": ["Drawing of randomly displaced supercells: 1 s on 4 vCPUs (AMD EPYC).", "r²SCAN single point, 98 runs: from 6 s (50 atoms, 18 k-points) to 35 s (50 atoms, 36 k-points) on 16 vCPUs, summing to 19 min.", "r²SCAN single point, 34 runs: from 16 s (30 atoms, 18 k-points) to 26 s (40 atoms, 12 k-points) on 4 vCPUs (AMD EPYC), summing to 11 min.", "r²SCAN DFPT permittivity and Born charges with their ground state (10 atoms, 240 k-points, further k-points of its own for the field's response): 24 s on 16 vCPUs (AMD EPYC).", "phono3py and FourPhonon, phonon Boltzmann transport with three-phonon scattering and randomly sampled four-phonon processes, after a fit of force constants to given forces (10 atoms, 910 three-phonon q-points): 4.7 min on 16 vCPUs (AMD EPYC).", "Together these used 7.2 vCPU-hours."]}}